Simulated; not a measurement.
{"formula": "NaAgCa2Br6", "space_group": "R3", "property": "relaxed structure and formation energy", "method": {"name": "r²SCAN+rVV10", "program": "dft"}, "notes": ["A learned potential took the relaxation's first steps, and DFT finished it. No distortion of lower symmetry was looked for, except any that an order of spins or orbitals brings, so the crystal may be unstable against one.", "The hull is built from a list of measured and predicted phases of these elements, in the same method. Most of those were relaxed by a learned potential and then loosely by DFT, which in a few left the potential's cell as it was.", "In our tests the cohesive energies of 22 transition metals missed by 0.4 eV per atom on average, and a compound carries its elements' errors in proportion.", "A label such as Ca1 counts that element's sites, in the structure's order.", "The formation energy is relative to bcc Na, fcc Ag, fcc Ca and solid Br₂.", "Our list of phases has no other structure of this formula, so none was compared.", "r²SCAN+rVV10 puts Cu's and Ag's filled d levels too high, so such a compound's gap is typically 1 to 2 eV too narrow, and can close."], "values": {"formation_energy_eV_per_atom": -1.806, "energy_above_hull_meV_per_atom": 20, "cohesive_energy_eV_per_atom": 3.57, "band_gap_eV": 3.82, "gap_is_direct": false, "least_direct_gap_eV": 3.84, "density_g_per_cm3": 3.86, "volume_Å3_per_atom": 29.68, "magnetic_order": "none", "dimensions_of_bonding": 3, "is_polar": true, "nearest_neighbours_Å": {"Ag–Br": 2.81, "Na–Br": 2.85, "Ca–Br": 2.86}, "neighbours": {"Na": "6 Br (3 at 2.85 and 3 at 3.00 Å) [NaBr₆ octahedron, angles 82 to 99°]", "Ag": "6 Br (3 at 2.81 and 3 at 2.97 Å) [AgBr₆ octahedron, angles 82 to 99°]", "Ca1": "6 Br (3 at 2.86 and 3 at 2.92 Å) [CaBr₆ octahedron, angles 85 to 97°]", "Ca2": "6 Br (3 at 2.87 and 3 at 2.90 Å) [CaBr₆ octahedron, angles 84 to 96°]", "Br1": "1 Ag at 2.81 Å, 2 Ca at 2.87 and 2.92 Å and 1 Na at 3.00 Å", "Br2": "1 Na at 2.85 Å, 2 Ca at 2.86 and 2.90 Å and 1 Ag at 2.97 Å"}, "shortest_distances_of_other_pairs_Å": {"Ag–Ca": 3.79, "Na–Ca": 3.79}, "lowest_mixture_of_other_formulas": [{"formula": "CaBr2", "space_group": "R-3m", "share_of_atoms": 0.6, "formation_energy_eV_per_atom": -2.298, "structure_is_from": "Alexandria"}, {"formula": "AgBr", "space_group": "Fm-3m", "share_of_atoms": 0.2, "formation_energy_eV_per_atom": -0.436, "structure_is_from": "the Materials Project"}, {"formula": "NaBr", "space_group": "Fm-3m", "share_of_atoms": 0.2, "formation_energy_eV_per_atom": -1.8, "structure_is_from": "the Materials Project"}], "energy_above_that_mixture_meV_per_atom": 20}, "structure": {"cell": {"a": 7.212, "c": 19.768}, "sites": [["Na", "3a", 0, 0, 0], ["Ag", "3a", 0, 0, 0.4996], ["Ca", "3a", 0, 0, 0.1919], ["Ca", "3a", 0, 0, 0.6912], ["Br", "9b", 0.0193, 0.3516, 0.7657], ["Br", "9b", 0.0245, 0.6713, 0.2649]], "relaxed_in": "r²SCAN+rVV10", "before_relaxation": {"source": "a calculated one from the Alexandria database", "space_group": "R3", "cell": {"a": 7.362, "c": 20.018}, "sites": [["Na", "3a", 0, 0, 0], ["Ag", "3a", 0, 0, 0.5003], ["Ca", "3a", 0, 0, 0.1952], ["Ca", "3a", 0, 0, 0.6952], ["Br", "9b", 0.0229, 0.3524, 0.7692], ["Br", "9b", 0.0316, 0.6777, 0.2685]]}}, "notes_on_the_results": {"notes": ["Through its 6 Br, Na shares a face with 1 Ca, edges with 3 Ca, and corners with 6 Ag and 3 Ca. Through its 6 Br, Ag shares a face with 1 Ca, edges with 3 Ca, and corners with 6 Na and 3 Ca. Through its 6 Br, Ca1 shares a face with 1 Na, edges with 3 Ag, and corners with 3 Na and 6 Ca (Ca–Br–Ca 133 to 134°). Through its 6 Br, Ca2 shares a face with 1 Ag, edges with 3 Na, and corners with 3 Ag and 6 Ca (Ca–Br–Ca 133 to 134°).", "The CaBr₂ in the mixture lies 7 meV per atom below a measured form, which is in space group Pnnm (COD 4031227).", "No moments survive from a start with parallel spins.", "The band gap is indirect, from a point near k = (0, 0, 0.33) to Γ. At their nearest, the two edges' k-points lie 0.11 Å⁻¹ apart. The least direct gap lies at Γ. Here k is in the reciprocal axes of the conventional cell."], "on_the_method": {"known_error": "On compounds with a large volume per atom in our tests, it missed measured formation enthalpies by 0.06 eV per atom and volumes by 1.7% on average. Its competing phases and elements may have used any of our builds. Put on one zero, their energies agreed within 0.13 meV per atom in nine of ten, but about one magnetic run in fifty ended in another state."}}, "run_times": {"relaxation_and_ground_state": ["The learned potential PET-MAD, first guess at the structure, which DFT may not use (10 atoms): 13 s on 4 vCPUs (Intel Xeon).", "r²SCAN+rVV10 single point, 2 runs (10 atoms): 19 s (50 k-points, spin-polarised) and 21 s (5×5×5 k-mesh) on 4 vCPUs (Intel Xeon).", "r²SCAN+rVV10 relaxation (10 atoms, 50 k-points, 5 steps): 14 s on 16 vCPUs (Intel Xeon).", "r²SCAN+rVV10 single point with band energies (10 atoms, 50 k-points, bands at 41 k-points): 7 s on 16 vCPUs (Intel Xeon).", "r²SCAN+rVV10 single point with band energies (10 atoms, 50 k-points, bands at 10 k-points): 16 s on 4 vCPUs (Intel Xeon).", "Together these used 10 vCPU-minutes."]}}